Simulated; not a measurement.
{"formula": "Zr3Pt5", "space_group": "P4/mmm", "property": "electric field gradients and quadrupole couplings", "method": {"name": "r²SCAN", "program": "dft", "known_error": "These runs use's own PAW data, which differ from the ground state's."}, "notes": ["The gradients are for atoms at rest. Vzz is the tensor's principal value of largest size. A coupling is the size of eQVzz/h, for the isotope's tabulated quadrupole moment Q (Stone, IAEA, INDC(NDS)-0833, 2021). A site's number counts its element's sites in the structure's order.", "Spin–orbit coupling is left out, which can move the gradients at and beside Pt. In our tests it moved some heavy elements' by next to nothing, and Bi's in Bi₂Se₃ by over half."], "caution": "Some of these results are doubtful; see the notes after them.", "values": {"sites": {"Zr1": {"Vzz_1e21_V_per_m2": 0.53, "asymmetry": 0.0, "isotope": "91Zr", "quadrupole_coupling_size_MHz": 2.25, "highest_NQR_line_MHz": 0.676}, "Zr2": {"Vzz_1e21_V_per_m2": 1.94, "asymmetry": 0.0, "isotope": "91Zr", "quadrupole_coupling_size_MHz": 8.27, "highest_NQR_line_MHz": 2.48}, "Pt1": {"Vzz_1e21_V_per_m2": -15.7, "asymmetry": 0.0, "Vzz_axis": "along c (towards a neighbouring Pt)"}, "Pt2": {"Vzz_1e21_V_per_m2": -20.8, "asymmetry": 0.0, "Vzz_axis": "along c (along its bonds to Pt and Zr)"}, "Pt3": {"Vzz_1e21_V_per_m2": -19.3, "asymmetry": 0.0, "Vzz_axis": "along c (along its bonds to Pt and Zr)"}}}, "structure": {"cell": {"a": 3.497, "c": 11.636}, "sites": [["Zr", "1a", 0, 0, 0], ["Zr", "2h", 0.5, 0.5, 0.3591], ["Pt", "1b", 0, 0, 0.5], ["Pt", "2g", 0, 0, 0.2551], ["Pt", "2h", 0.5, 0.5, 0.1207]], "relaxed_in": "r²SCAN", "starting_structure": "a calculated one from the Alexandria database"}, "ground_state": {"method": "r²SCAN", "program": "dft", "energy_above_hull_meV_per_atom": 36, "magnetic_order": "none"}, "notes_on_the_results": {"notes": ["By Löwdin's projections in the DFT code, Pt1's d orbitals hold 8.97 electrons, and dxy + dx²−y² − (dxz + dyz)/2 − dz² is +0.10, with z along the axis of Vzz; Pt2's d orbitals hold 8.96 electrons, and dxy + dx²−y² − (dxz + dyz)/2 − dz² is +0.03, with z along the axis of Vzz; Pt3's d orbitals hold 9.01 electrons, and dxy + dx²−y² − (dxz + dyz)/2 − dz² is +0.06, with z along the axis of Vzz. These counts move charge from anions to cations, so they compare only between sites with like neighbours, and to about 0.03 electron. A positive imbalance makes Vzz more positive, but uneven p orbitals, which aren't counted, often outweigh it.", "The gradient at Pt1, Pt2 and Pt3 is what is left of large parts that cancel.", "At Zr1 and Zr2, a coarser mesh of k-points may change the gradient by up to a quarter, or by 0.04 × 10²¹ V/m² where it is small.", "We haven't compared a gradient at Pt1, Pt2 and Pt3 with measurement, so the known error doesn't cover it."]}, "run_times": {"this_property": ["r²SCAN single point with electric field gradients (8 atoms, 2,890 k-points): 57 s on 4 vCPUs (Intel Xeon).", "r²SCAN single point with electric field gradients on a coarser k-mesh as a check (8 atoms, 1,296 k-points): 66 s on 4 vCPUs (Intel Xeon).", "r²SCAN single point (8 atoms, 588 k-points): 20 s on 4 vCPUs (AMD EPYC).", "Together these used 9.5 vCPU-minutes."]}}